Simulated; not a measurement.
{"formula": "K2MgRuH6", "space_group": "P-3m1", "property": "phonon spectrum", "method": {"name": "harmonic phonons by finite displacements in r²SCAN", "program": "The DFT code for the forces and phonopy 4.13 for the interpolation, with our own scripts for the force constants and sums", "known_error": "In our tests of r²SCAN on insulators without moments, the highest optical frequency at Γ, without any longitudinal shift, was typically 1.3% from the measured one (91 crystals) and the entropy at 298 K 1.2% (62), with nine in ten within about 6 and 4%, but one soft polar mode was 30% too low."}, "notes": ["The force constants are from frozen waves at 6 distinct wavevectors, on a superlattice that is at least 11 Å across.", "The LO–TO splitting is from Born charges and ε∞ found by perturbation theory with r²SCAN.", "The sums over the modes are given whether or not the crystal survives to each temperature, and leave out anharmonicity and thermal expansion.", "An instability between the calculated wavevectors could be missed, as could a weak one to a uniform strain.", "The Debye temperature is that of a Debye spectrum with the same mean frequency, and can lie far from the usual one, which rests on the sound waves.", "The dispersion's lines are in the reciprocal axes of the conventional cell, and run from Γ up to the wave that doubles the primitive cell. A point with * is interpolated, which is least sure for the lowest branches, and can make a real mode imaginary. At ζ = 0 the longitudinal modes have their shift for that direction.", "The remaining notes are on the crystal's structure and ground state.", "The gap in r²SCAN is typically 20 to 30% too narrow, by our tests."], "values": {"has_imaginary_modes": false, "highest_frequency_cm-1": 1724, "optical_frequencies_at_gamma_cm-1": [92, 95, 129, 129, 130, 130, 207, 207, 291, 453, 583, 583, 678, 678, 682, 863, 863, 900, 900, 928, 960, 1422, 1467, 1467, 1676, 1676, 1724], "frequencies_at_zone_boundary_cm-1": {"M": [40, 61, 79, 82, 100, 105, 117, 137, 150, 212, 223, 303, 453, 584, 590, 675, 678, 682, 862, 865, 901, 907, 926, 960, 1386, 1469, 1522, 1675, 1687, 1722], "A": [57, 57, 91, 102, 120, 120, 131, 131, 187, 187, 245, 320, 425, 577, 577, 674, 679, 679, 873, 873, 885, 885, 930, 974, 1444, 1444, 1520, 1683, 1683, 1722], "L": [70, 84, 84, 99, 122, 124, 125, 137, 189, 203, 239, 332, 417, 579, 586, 674, 676, 679, 872, 875, 885, 890, 927, 959, 1441, 1452, 1482, 1684, 1698, 1718]}, "dispersion_cm-1": {"(ζ, 0, 0)": {"ζ = 0": [0, 0, 0, 92, 95, 129, 130, 130, 173, 207, 224, 291, 453, 583, 583, 678, 679, 682, 863, 863, 900, 905, 928, 960, 1422, 1467, 1519, 1676, 1676, 1724], "ζ = 1/4*": [25, 40, 65, 89, 91, 112, 121, 137, 166, 209, 224, 297, 453, 584, 587, 676, 679, 682, 862, 864, 900, 906, 927, 960, 1404, 1468, 1520, 1676, 1682, 1723], "ζ = 1/2": [40, 61, 79, 82, 100, 105, 117, 137, 150, 212, 223, 303, 453, 584, 590, 675, 678, 682, 862, 865, 901, 907, 926, 960, 1386, 1469, 1522, 1675, 1687, 1722]}, "(ζ, ζ, 0)": {"ζ = 0": [0, 0, 0, 92, 95, 129, 130, 130, 173, 207, 224, 291, 453, 583, 583, 678, 679, 682, 863, 863, 900, 905, 928, 960, 1422, 1467, 1519, 1676, 1676, 1724], "ζ = 1/3*": [43, 77, 77, 86, 86, 98, 130, 130, 150, 218, 218, 305, 453, 588, 588, 676, 676, 682, 863, 863, 904, 904, 926, 960, 1382, 1494, 1494, 1684, 1684, 1722], "ζ = 1/2": [40, 61, 79, 82, 100, 105, 117, 137, 150, 212, 223, 303, 453, 584, 590, 675, 678, 682, 862, 865, 901, 907, 926, 960, 1386, 1469, 1522, 1675, 1687, 1722]}, "(0, 0, ζ)": {"ζ = 0": [0, 0, 0, 92, 119, 129, 129, 130, 130, 207, 207, 291, 488, 583, 583, 678, 678, 682, 863, 863, 900, 900, 949, 960, 1467, 1467, 1522, 1676, 1676, 1724], "ζ = 1/4": [31, 31, 81, 98, 125, 125, 131, 131, 174, 198, 198, 306, 462, 580, 580, 678, 679, 679, 867, 867, 894, 894, 937, 970, 1456, 1456, 1521, 1679, 1679, 1723], "ζ = 1/2": [57, 57, 91, 102, 120, 120, 131, 131, 187, 187, 245, 320, 425, 577, 577, 674, 679, 679, 873, 873, 885, 885, 930, 974, 1444, 1444, 1520, 1683, 1683, 1722]}}, "density_of_states": {"bin_width_cm-1": 100, "percent_of_modes": [13, 18, 6, 3, 3, 7, 10, 0, 11, 9, 0, 0, 0, 0, 8, 1, 7, 3]}, "mean_frequency_cm-1": 675, "mean_frequency_by_element_cm-1": {"K": 108, "Mg": 272, "Ru": 173, "H": 1014}, "debye_temperature_of_the_mean_frequency_K": 1294, "widest_gap_cm-1": 408, "branch_groups": [{"branches": 11, "range_cm-1": [0, 245], "kinetic_energy_percent": {"K": 54, "Ru": 25, "Mg": 19}}, {"branches": 1, "range_cm-1": [291, 334], "kinetic_energy_percent": {"H": 100}}, {"branches": 1, "range_cm-1": [417, 488], "kinetic_energy_percent": {"Mg": 85, "Ru": 13}}, {"branches": 2, "range_cm-1": [577, 590], "kinetic_energy_percent": {"H": 99}}, {"branches": 3, "range_cm-1": [674, 682], "kinetic_energy_percent": {"H": 98}}, {"branches": 2, "range_cm-1": [862, 875], "kinetic_energy_percent": {"H": 99}}, {"branches": 2, "range_cm-1": [885, 907], "kinetic_energy_percent": {"H": 100}}, {"branches": 2, "range_cm-1": [926, 974], "kinetic_energy_percent": {"H": 98}}, {"branches": 3, "range_cm-1": [1382, 1522], "kinetic_energy_percent": {"H": 98}}, {"branches": 2, "range_cm-1": [1675, 1698], "kinetic_energy_percent": {"H": 100}}, {"branches": 1, "range_cm-1": [1718, 1724], "kinetic_energy_percent": {"H": 100}}], "zero_point_energy_meV_per_atom": 125.5, "vibrational_free_energy_meV_per_atom": {"50 K": 125, "100 K": 123, "200 K": 114, "298 K": 99, "600 K": 27, "1000 K": -113}, "vibrational_entropy_J_per_K_mol_atoms": {"50 K": 2.0, "100 K": 5.9, "200 K": 12.0, "298 K": 16.8, "600 K": 28.2, "1000 K": 38.9}, "isochoric_heat_capacity_J_per_K_mol_atoms": {"50 K": 3.9, "100 K": 7.2, "200 K": 10.6, "298 K": 13.5, "600 K": 19.2, "1000 K": 22.3}, "isochoric_specific_heat_at_298_K_J_per_g_K": 0.643, "mean_on_site_force_constant_N_per_m": {"K": 30, "Mg": 141, "Ru": 441, "H": 72}, "rms_displacement_along_one_axis_at_298_K_Å": {"K": 0.152, "Mg": 0.12, "Ru": 0.104, "H": 0.183}, "rms_displacement_along_one_axis_at_0_K_Å": {"K": 0.067, "Mg": 0.06, "Ru": 0.041, "H": 0.147}, "rms_displacement_by_axis_at_298_K_Å": {"K": {"c": 0.173, "perpendicular to c": 0.14}, "Mg": {"c": 0.095, "perpendicular to c": 0.131}, "Ru": {"c": 0.091, "perpendicular to c": 0.111}, "H": {"c": 0.164, "perpendicular to c": 0.192}}}, "structure": {"cell": {"a": 5.884, "c": 4.953}, "sites": [["K", "2d", "1/3", "2/3", 0.3151], ["Mg", "1a", 0, 0, 0], ["Ru", "1b", 0, 0, 0.5], ["H", "6i", 0.1385, 0.8615, 0.7014]], "relaxed_in": "r²SCAN", "starting_structure": "a calculated one from the Alexandria database"}, "ground_state": {"method": "r²SCAN", "program": "dft", "energy_above_hull_meV_per_atom": 0, "magnetic_order": "none"}, "notes_on_the_results": {"notes": ["The optical frequencies at Γ are without the shift of the longitudinal modes, which takes none above the highest.", "The zone's boundary is listed only where a wave doubles the cell. The softest mode there has 67% of its kinetic energy on Ru, 15% on Mg and 14% on K, and moves the atoms mostly along c."]}, "run_times": {"this_property": ["r²SCAN single point, 11 runs (10 atoms, 144 k-points): 6 to 12 s each on 4 vCPUs (AMD EPYC), summing to 1.9 min.", "r²SCAN single point, 37 runs: from 4 s (20 atoms, 72 k-points) to 25 s (40 atoms, 36 k-points) on 16 vCPUs, summing to 7.2 min.", "r²SCAN DFPT permittivity and Born charges with their ground state (10 atoms, 150 k-points, further k-points of its own for the field's response): 11 s on 16 vCPUs (Intel Xeon).", "phonopy, phonon spectrum and thermal properties from given force constants (10 atoms): 2 s on 4 vCPUs (Intel Xeon).", "phonopy, phonon density of states from given force constants (10 atoms): 2 s on 4 vCPUs (Intel Xeon).", "phonopy, phonon dispersion from given force constants (10 atoms): 1 s on 4 vCPUs (Intel Xeon).", "Together these used 2.1 vCPU-hours."]}}